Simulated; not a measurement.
{"formula": "V3ICl7", "space_group": "P3m1", "property": "magnetic moments under pressure", "method": {"name": "r²SCAN+U+rVV10 (U = 1 eV on V), from cells of slightly less and more volume with the shape and atoms relaxed, at 0 K", "program": "dft", "known_error": "In our tests of r²SCAN on three strongly magnetic metals, the net moment's fall with pressure was within 12% of the measured one in two of them, but three times too small in YFe₂, and in 29 crystals whose d ln m/d ln V was 1 or more, another meta-GGA found no magnetic order in half, and typically differed by a factor of two in the rest."}, "notes": ["Its molecules, chains or layers are only weakly bound to one another, so the modulus, and any slope per GPa, is rough.", "The values leave out spin–orbit coupling.", "The remaining notes are on the crystal's structure and ground state.", "r²SCAN+U+rVV10 can choose the wrong magnetic order, or give one to a crystal that really has none."], "caution": "Some of these results are doubtful; see the notes after them.", "structure": {"cell": {"a": 7.215, "c": 6.101}, "sites": [["V", "3d", 0.1704, 0.8296, 0], ["I", "1a", 0, 0, 0.2948], ["Cl", "1b", "1/3", "2/3", 0.7595], ["Cl", "3d", 0.4894, 0.5106, 0.2145], ["Cl", "3d", 0.8418, 0.1582, 0.7957]], "relaxed_in": "r²SCAN+U+rVV10 (U = 1 eV on V)", "starting_structure": "a guess, made by putting other elements into another crystal's structure, and relaxing or resizing it with learned potentials"}, "values": {"log_moment_slope_with_log_volume": 0.04, "hydrostatic_bulk_modulus_GPa": 14.4}, "ground_state": {"method": "r²SCAN+U+rVV10", "program": "dft", "energy_above_hull_meV_per_atom": 37, "magnetic_order": "antiferromagnetic", "kind_of_order_is_decided_in_this_method": false}, "notes_on_the_results": {"notes": ["With 2% less and more volume (steps of 0.02 in ln V), and the shape and atoms relaxed, in the same magnetic order, the pressure changes by +0.32 and −0.26 GPa, which is a bulk modulus of 14.4 GPa. Each 1% of volume changes a by 0.17% and c by 0.67%.", "The integral of the spin density's size, which is 0.70 μB per atom, changes by −0.08% when squeezed and by +0.08% when stretched, so d ln m/d ln V is 0.04.", "Its elastic constants didn't settle whether the structure is mechanically stable, and these results are for it with its symmetry kept.", "The remaining notes are on the crystal's structure and ground state.", "The magnetic order is undecided, since the lowest states are too close to rank with confidence.", "In its magnetic order, a distortion strains the crystal by up to 0.6% and shifts atoms by up to 0.07 Å, which is averaged out in the structure that is given.", "The ground state's Fermi level lies about 0.2 eV above a gap of about 0.7 eV, with 2 electrons between them for every 22 atoms.", "The crystal comes out as a metal with its U, which suits insulators: a U favours moments, and an order of charges or orbitals that would open a gap can be missed."]}, "run_times": {"this_property": ["r²SCAN+U+rVV10 relaxation in a fixed cell, 7 runs (22 atoms, 168 k-points, spin-polarised): from 84 s (1 step) to 3.8 min (3 steps) on 16 vCPUs, summing to 20 min."]}}